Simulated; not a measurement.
{"formula": "SrNpTaO6", "space_group": "P-31c", "property": "effective masses", "method": {"name": "r²SCAN without spin–orbit coupling or phonons, as the bare bands' conductivity masses, averaged over each edge's carriers at 300 K", "program": "The DFT code and BoltzTraP2 26.3.1"}, "notes": ["A carrier's mass is the harmonic mean over directions.", "The distance to the next band is the least at one k-point, among the states within 0.1 eV of the edge.", "A density-of-states mass is that of one band with both spins which would hold as many carriers.", "The moments are held in their order, which a real crystal may have lost at 300 K. Another order, even of nearly the same energy, can halve or double a heavy mass.", "Values are capped at 50 mₑ. A heavier mass is only rough, and the interpolation's noise can make it far too light.", "In reality an actinide's 5f bands are much changed by spin–orbit coupling and by correlation, which are left out, so the figures for any edge that is made of them are only a rough guide.", "Coordinates of k are in the reciprocal axes of the conventional cell.", "The remaining notes are on the crystal's structure and ground state.", "A partly filled 5f shell has several states in r²SCAN, and a calculation can end in one that is up to 0.1 eV per atom above the lowest, with another gap and another ranking of the magnetic orders.", "The ground state's moments on neptunium are the spins alone, without the orbital moments that spin–orbit coupling brings. The real moments on neptunium, and their order, may be quite different, or they may vanish.", "r²SCAN puts the filled 5f levels of neptunium too high and the empty ones too low, so the real gap may be much wider than r²SCAN's, as it was by 1.5 to 2 eV in our tests of three dioxides.", "The ground state's two gaps alone don't show whether spin–orbit coupling has inverted the bands.", "With spin–orbit coupling a gap in r²SCAN is usually too narrow, unless the bands are inverted, so it needn't be nearer the real one than the gap without.", "r²SCAN can choose the wrong magnetic order, or give one to a crystal that really has none."], "caution": "Some of these results are doubtful; see the notes after them.", "structure": {"cell": {"a": 5.574, "c": 10.336}, "sites": [["Sr", "2b", 0, 0, 0], ["Np", "2c", "1/3", "2/3", 0.25], ["Ta", "2d", "2/3", "1/3", 0.25], ["O", "12i", 0.0191, 0.3837, 0.6446]], "relaxed_in": "r²SCAN", "starting_structure": "a calculated one from the Alexandria database"}, "values": {"electron_mass_mₑ": 7.4, "electron_masses_by_direction_mₑ": {"in the ab plane": 5.0, "along c": "over 50"}, "electron_density_of_states_mass_mₑ": 12, "effective_density_of_conduction_states_at_300_K_per_cm3": 1e+21, "conduction_bottom_at": "M", "distance_to_the_next_conduction_band_of_its_spin_eV": 0.0, "distance_to_the_conduction_bottom_of_the_other_spin_eV": 0.55, "hole_mass_mₑ": 40, "hole_masses_by_direction_mₑ": {"in the ab plane": 33, "along c": "over 50"}, "hole_density_of_states_mass_mₑ": 11, "effective_density_of_valence_states_at_300_K_per_cm3": 9.1e+20, "valence_top_at": "Γ", "distance_to_the_next_valence_band_of_its_spin_eV": 0.0, "distance_to_the_valence_top_of_the_other_spin_eV": 1.92}, "ground_state": {"method": "r²SCAN", "program": "dft", "energy_above_hull_meV_per_atom": 104, "magnetic_order": "ferromagnetic", "kind_of_order_is_decided_in_this_method": false}, "notes_on_the_results": {"notes": ["Spin–orbit coupling, which is left out, takes much of r²SCAN's gap, so the real masses may be far from these, and even several times lighter.", "Electrons, whose edge lies at M: 4.96 mₑ in the ab plane and 330 along c, with a harmonic mean of 7.39. Their density-of-states mass, that of one band with both spins which would hold as many carriers as all their valleys do, is 11.7 mₑ. At the edge's own wavevector, the next band of its spin lies 0.02 eV higher. Among the states within 0.1 eV of the edge, that vertical distance falls to zero. The other spin's edge lies about 0.55 eV higher.", "Holes, whose edge lies at Γ: 33.1 mₑ in the ab plane and 68 along c, with a harmonic mean of 39.9. Their density-of-states mass, that of one band with both spins which would hold as many carriers as all their valleys do, is 11.0 mₑ. At the edge's own wavevector, the next band of its spin lies 0.05 eV lower. Among the states within 0.1 eV of the edge, that vertical distance falls to zero. The other spin's edge lies about 1.92 eV lower.", "HSE06 puts the conduction bottom near k = (0.25, 0, 0), so the electrons' masses may differ from these.", "The gap of these bands, 0.94 eV, is well under HSE06's, 2.97, so their edges may be other states than the real ones, or have other shapes.", "The remaining notes are on the crystal's structure and ground state.", "The magnetic order is undecided, since the lowest states are too close to rank with confidence."], "on_the_method": {"known_error": "We have no test on magnets or on bands as narrow as its electrons' and holes', whose masses depend strongly on the functional, and whose real carriers often hop as small polarons."}}, "run_times": {"this_property": ["r²SCAN single point with band energies, 4 runs (18 atoms, 196 k-points, spin-polarised): from 32 s (bands at 35 k-points) to 2.8 min (bands at 320 k-points) on 16 vCPUs (Intel Xeon), summing to 7.4 min.", "BoltzTraP2, band interpolation and Boltzmann transport (18 atoms, 10 bands, 189 irreducible k-points): 5 s on 4 vCPUs (Intel Xeon).", "Together these used 2.0 vCPU-hours."]}}